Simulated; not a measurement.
{"material": "amorphous Si₇₀Al₂₂Zr₈ oxynitride with 44% N", "family": "silicate glasses and oxynitrides", "design": {"base": "Si", "second": "Zr", "second_percent": 8, "third": "Al", "third_percent": 22, "fourth": null, "fourth_percent": 0, "nitrogen": 44}, "nominal_atomic_percent": {"Al": 8.63, "N": 26.74, "O": 34.03, "Si": 27.46, "Zr": 3.14}, "method": "One cell of this glass, which learned potentials quenched from the melt and DFT then relaxed. One cell's values scatter about the glass's. Springs kept the hot anions from pairing. So fast a quench leaves more disorder than a real glass has, and the composition may really crystallise or unmix. VASP then calculated the cells in r²SCAN+rVV10 at one k-point, without spin. A learned potential proposes how the ions follow a strain or a field, and directions in which it slides are pinned. That can leave one cell's modulus a fifth too high. The moduli are Voigt's averages, an upper bound. Neighbours are counted within 1.32 times the cation's usual distance to its three nearest anions, and their means are over the cations. The mean bond length averages each kind of bond's median. The formation energy is from the elements' crystals and molecules, with no correction. The electrons' responses are plain r²SCAN's. The spectrum is of independent electrons on a finer mesh, with the empty bands raised by HSE06's shift. Tauc's line is fitted where α is 30,000 to 200,000 per cm, and no gap is given where it ends well below the cells' lowest transitions. The index is at 633 nm, from ε∞ in a finite field, with that spectrum's dispersion.", "check_against_measurements": {"summary": "Against measurements on dense films and bulk glasses of oxides and oxynitrides, this method's mean error, and its root-mean-square error in a change, were: density 1% low and 5% (45 cases); Young's modulus 18% low and 21% (29 cases); index 1% high and 3% (34 cases); dielectric constant κ 3% low and 37% (76 cases); Tauc gap 13% low and 23% (31 cases, and 1 with no value). Over amorphous materials of all sorts, they were 1% high and 2% for 50 bond lengths, and 1% high and 13% for 53 coordination numbers. No formation energy or thermal conductivity was compared.", "properties": {"density": {"bar": "met", "least_change_taken_as_resolved": "12%"}, "Young's modulus": {"bar": "missed, with an error in a change of 21% (23% among films), against a bar of 11% and 64% for predicting no change", "least_change_taken_as_resolved": "26%"}, "refractive index": {"bar": "missed, with an error in a change of 4.1% among films, against a bar of 3.5% and 19% for predicting no change", "least_change_taken_as_resolved": "7%"}, "dielectric constant κ": {"bar": "missed, with an error in a change of 37% (45% among films), against a bar of 15% and 90% for predicting no change", "least_change_taken_as_resolved": "45%"}, "Tauc gap": {"bar": "missed, with an error in a change of 23%, against a bar of 9% and 39% for predicting no change", "least_change_taken_as_resolved": "26%"}, "mean bond length": {"bar": "missed, with an error in a change of 2.7% among films, against a bar of 2% and 22% for predicting no change", "least_change_taken_as_resolved": "4%"}, "mean coordination number": {"bar": "missed, with an error in a change of 13% (15% among films), against a bar of 10% and 69% for predicting no change", "least_change_taken_as_resolved": "17%"}}}, "atoms_in_the_cell": {"Al": 8, "N": 26, "O": 33, "Si": 27, "Zr": 3}, "density_g_per_cm3": 3.072, "youngs_modulus_gpa": 137.152, "mean_coordination": 4.105, "mean_bond_length_angstrom": 1.763, "formation_energy_ev_per_atom": -2.139, "static_dielectric_constant": 8.171, "refractive_index": 1.838, "tauc_gap_ev": 4.512, "bulk_modulus_gpa": 100.342, "shear_modulus_gpa": 53.904, "electronic_dielectric_constant": 3.297, "hse06_gap_between_levels_at_gamma_ev": 4.157, "failures": [], "structure_from_the_learned_potential": {"cubic_cell_side_angstrom": 10.505, "positions_angstrom": {"Al": [[0.703, 4.738, 1.102], [2.855, 3.691, 7.745], [5.178, 7.163, 6.763], [1.239, 8.094, 2.051], [10.125, 10.102, 3.071], [0.921, 1.584, 6.445], [6.346, 8.186, 9.34], [7.197, 1.295, 1.99]], "N": [[5.03, 8.714, 3.621], [3.356, 3.511, 3.862], [0.894, 7.703, 6.443], [6.4, 6.888, 5.318], [0.98, 10.49, 5.501], [8.772, 3.545, 8.902], [8.953, 0.692, 3.906], [1.497, 9.965, 2.766], [7.239, 2.432, 0.544], [2.546, 4.828, 1.922], [9.559, 8.798, 4.5], [6.867, 9.6, 5.031], [4.561, 4.257, 7.873], [7.701, 7.701, 2.849], [5.162, 2.46, 5.805], [1.465, 0.234, 0.07], [7.39, 7.746, 0.336], [2.423, 2.599, 6.362], [9.598, 9.564, 1.377], [10.069, 9.033, 9.008], [8.835, 5.767, 4.493], [9.219, 9.993, 6.665], [3.444, 0.79, 4.461], [5.113, 6.896, 1.63], [7.171, 4.561, 6.781], [5.719, 6.747, 8.415]], "O": [[7.595, 2.149, 5.48], [2.54, 8.023, 8.655], [4.576, 8.978, 7.012], [2.886, 7.429, 1.936], [6.496, 4.309, 4.291], [3.735, 5.657, 10.149], [6.159, 1.876, 3.248], [3.559, 6.661, 6.417], [3.03, 0.114, 8.336], [9.782, 5.099, 1.981], [0.143, 7.186, 2.982], [2.968, 1.803, 1.714], [0.634, 1.436, 8.211], [1.528, 4.836, 7.937], [4.906, 3.661, 1.469], [2.826, 8.737, 4.859], [6.49, 2.303, 8.288], [0.559, 3.138, 0.489], [10.115, 2.524, 5.829], [2.3, 6.247, 4.355], [9.346, 6.058, 7.96], [8.521, 0.807, 9.164], [8.905, 3.216, 3.527], [0.998, 8.08, 0.347], [4.837, 9.074, 9.629], [7.112, 5.097, 1.684], [2.524, 2.614, 9.222], [6.175, 4.649, 9.918], [6.998, 10.143, 1.639], [3.779, 9.785, 1.512], [0.709, 4.27, 3.945], [7.334, 9.162, 8.334], [0.577, 5.585, 10.099]], "Si": [[2.18, 10.188, 4.399], [2.213, 4.791, 3.727], [8.447, 10.03, 5.138], [8.749, 9.884, 8.319], [7.753, 2.227, 9.353], [8.006, 8.927, 1.385], [6.518, 8.149, 4.177], [3.522, 2.372, 5.169], [6.347, 2.719, 4.596], [0.075, 9.117, 6.003], [3.51, 3.257, 2.168], [6.404, 3.892, 0.815], [3.644, 6.058, 1.2], [9.04, 2.158, 4.742], [2.342, 7.298, 5.626], [9.682, 4.622, 3.485], [5.827, 3.35, 7.224], [4.995, 5.406, 9.052], [1.967, 1.075, 9.115], [7.247, 5.422, 5.241], [6.825, 6.683, 1.532], [9.241, 7.277, 3.762], [4.317, 8.383, 2.163], [0.195, 9.473, 10.495], [2.463, 0.268, 1.469], [8.358, 4.841, 7.953], [3.707, 9.125, 8.505]], "Zr": [[4.872, 10.054, 5.29], [0.734, 7.074, 8.658], [0.383, 3.629, 9.141]]}}, "structure_relaxed_by_dft": {"cubic_cell_side_angstrom": 10.497, "positions_angstrom": {"Al": [[0.7, 4.741, 1.137], [2.853, 3.708, 7.735], [5.173, 7.146, 6.761], [1.256, 8.083, 2.038], [10.095, 10.102, 3.038], [0.91, 1.602, 6.442], [6.349, 8.175, 9.332], [7.194, 1.278, 2.003]], "N": [[5.015, 8.665, 3.611], [3.368, 3.507, 3.866], [0.886, 7.714, 6.439], [6.401, 6.883, 5.332], [0.98, 10.495, 5.515], [8.79, 3.521, 8.897], [8.905, 0.698, 3.853], [1.481, 9.962, 2.765], [7.25, 2.42, 0.55], [2.552, 4.818, 1.926], [9.538, 8.807, 4.486], [6.835, 9.603, 4.993], [4.569, 4.24, 7.871], [7.698, 7.688, 2.847], [5.161, 2.448, 5.809], [1.455, 0.247, 0.072], [7.399, 7.717, 0.324], [2.416, 2.609, 6.363], [9.571, 9.57, 1.349], [10.068, 9.033, 8.976], [8.836, 5.769, 4.506], [9.184, 9.998, 6.645], [3.442, 0.793, 4.46], [5.12, 6.876, 1.608], [7.173, 4.545, 6.784], [5.712, 6.743, 8.415]], "O": [[7.584, 2.138, 5.459], [2.561, 8.017, 8.665], [4.582, 8.965, 7.026], [2.89, 7.409, 1.913], [6.478, 4.312, 4.301], [3.738, 5.627, 10.134], [6.129, 1.896, 3.224], [3.555, 6.662, 6.401], [3.05, 0.126, 8.363], [9.766, 5.14, 1.991], [0.157, 7.205, 2.982], [2.979, 1.803, 1.71], [0.626, 1.429, 8.204], [1.538, 4.867, 7.942], [4.905, 3.675, 1.457], [2.826, 8.745, 4.854], [6.499, 2.287, 8.289], [0.52, 3.137, 0.53], [10.098, 2.514, 5.788], [2.273, 6.242, 4.352], [9.357, 6.033, 7.971], [8.529, 0.797, 9.172], [8.878, 3.232, 3.503], [0.993, 8.093, 0.338], [4.851, 9.071, 9.657], [7.12, 5.082, 1.701], [2.494, 2.635, 9.219], [6.196, 4.65, 9.915], [6.964, 10.122, 1.627], [3.764, 9.773, 1.517], [0.712, 4.243, 3.917], [7.324, 9.163, 8.332], [0.625, 5.588, 10.125]], "Si": [[2.161, 10.199, 4.397], [2.219, 4.778, 3.735], [8.411, 10.033, 5.117], [8.741, 9.884, 8.3], [7.759, 2.214, 9.36], [7.988, 8.916, 1.363], [6.513, 8.124, 4.172], [3.523, 2.368, 5.18], [6.328, 2.715, 4.588], [0.058, 9.125, 5.998], [3.523, 3.254, 2.174], [6.418, 3.882, 0.818], [3.653, 6.031, 1.192], [9.017, 2.155, 4.703], [2.328, 7.301, 5.622], [9.668, 4.629, 3.491], [5.835, 3.331, 7.221], [5.006, 5.391, 9.044], [1.959, 1.08, 9.114], [7.244, 5.416, 5.249], [6.834, 6.664, 1.524], [9.237, 7.278, 3.757], [4.323, 8.361, 2.142], [0.179, 9.481, 10.469], [2.455, 0.271, 1.473], [8.369, 4.813, 7.942], [3.727, 9.124, 8.52]], "Zr": [[4.83, 10.003, 5.267], [0.757, 7.076, 8.666], [0.404, 3.648, 9.164]]}}, "run_times": ["melt and quench on the learned potential PET-MAD-S 1.6, 6 runs (97 to 102 atoms): 6,379 to 10,270 s each on 4 vCPUs (AMD EPYC).", "r²SCAN+rVV10 relaxation in VASP, 6 runs (97 to 102 atoms): 169 to 413 s each on 16 vCPUs (AMD EPYC, Intel Xeon).", "r²SCAN response to a field in VASP, 4 runs (97 to 102 atoms): 511 to 1,493 s each on 16 vCPUs (AMD EPYC, Intel Xeon).", "r²SCAN+rVV10 force constants in VASP, 4 runs (97 to 102 atoms): 374 to 565 s each on 16 vCPUs (AMD EPYC, Intel Xeon).", "r²SCAN+rVV10 elastic constants in VASP, 6 runs (97 to 102 atoms): 495 to 882 s each on 16 vCPUs (AMD EPYC, Intel Xeon).", "HSE06 levels in VASP, 4 runs (97 to 102 atoms): 84 to 143 s each on 16 vCPUs (AMD EPYC, Intel Xeon).", "r²SCAN optical spectrum in VASP, 4 runs (97 to 102 atoms): 394 to 626 s each on 16 vCPUs (AMD EPYC, Intel Xeon)."]}